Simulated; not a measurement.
{"title": "On bare monoclinic ZrO₂(-111), one Zr atom takes 3 tfac", "sort": "removal by an acid", "process": "A model of a step in thermal atomic layer etching. Materials and reagents are varied systematically, so this pair needn't be a known or workable etch.", "surface": "bare monoclinic ZrO₂(-111). The reacting atom is one of the top Zr atoms, chosen for its low coordination. It starts with 6 O as neighbours.", "notation": "Each energy is that of its equation's right side less the left, so it's negative where energy is released. What isn't in square brackets is a gas. tfac is trifluoroacetylacetonate.", "series": [{"series": "On oxides, a metal atom takes 3 tfac", "what_changes": "the surface", "here": "bare monoclinic ZrO₂(-111)"}, {"series": "On bare monoclinic ZrO₂(-111), one Zr atom takes 3 of an anionic ligand", "what_changes": "the ligand", "here": "tfac"}, {"series": "On bare monoclinic ZrO₂(-111), one Zr atom takes one tfac after another", "what_changes": "their number", "here": 3}], "method": {"slab": "The slab was cut from the bulk crystal, with 3 trilayers, of which the lowest is held. Its back is bare and relaxed. For this record DFT relaxed all but the 36 held atoms of the slab's 108 (Zr₃₆O₇₂), in a periodic cell of 11.97 by 12.18 Å at 114° (1.33 nm²) that is 27.5 Å high.", "dft": "Plane-wave PAW DFT in our DFT code, with a cutoff of 570 eV (around which the plane waves fade out), the Γ point alone, Gaussian smearing of 0.02 eV and a dipole correction. Each gas is one molecule in a box, at the same cutoff. Structures were converged on r²SCAN+rVV10's own forces, to 0.03 eV/Å unless a doubt says otherwise, by our optimiser, in which a learned potential only chooses the next point. Each energy is then a single point with a search for lower electronic states, magnetic ones included. The values in HSE06-D3(BJ), rev-vdW-DF2, RPBE and ωB97M-V are such single points on r²SCAN+rVV10's structures, and not those methods' own minima or saddles. RPBE has no dispersion term, so can put a state that dispersion binds, as it does a large adsorbed molecule, far too high.", "search": "Each changed surface was searched with the potential PET-MAD-S 1.6, learned from r²SCAN without spin, with D3(BJ) added, in 624 to 864 relaxations from random starts, short hot dynamics, ligands placed anew, hops of anions and hops of protons. Only forms in which every ligand is whole and bonded to the reacting atom, and no other metal atom has moved by over 1.6 Å, were counted. Those counts include a deeper search, from new starts and with more moves of anions, for the surface with 2 tfac on its Zr atom and 2 H on its O atoms and the surface with 3 tfac on its Zr atom and 3 H on its O atoms. For the surface with 2 tfac on its Zr atom and 2 H on its O atoms, DFT also relaxed a form that was found from another start, or on the matching slab of Hf. For the surface with 3 tfac on its Zr atom and 3 H on its O atoms, DFT also relaxed a form that was found from another start, or on the matching slab of Hf. More starts were then made from these states' forms and their relatives' (with other ligands, or more or fewer, on this slab or a like one), and most were first relaxed and ranked with a second learned potential. Such a start led DFT to the given form of [the surface with 3 tfac on its Zr atom and 3 H on its O atoms]. This record's counts and times leave out that ranking, and the starts that weren't kept. Molecules' shapes and spins were searched with the learned potential OrbMol-v2. DFT relaxed the lowest one or few of each, and its own lowest is given. A lower form may exist."}, "known_errors": ["This sort missed our check against whether acetylacetone etches oxide powders continuously, a little or not at all, which tests only an order. Over 9 cases, the energy of an atom's whole removal from one flat face in r²SCAN+rVV10 put 7 of 20 like pairs (35%) in the measured order, where the mark was 75% and chance gives 50%. So these energies alone don't tell which oxides an acid etches. No other acid was tested. Split afterwards, 4 of 6 pairs of one valence were right, but only 3 of the other 14. The likely reason is that these energies lack the entropy of the gas that is used up, and so favour a metal that takes more ligands.", "A search with twice the effort and another seed led DFT to a form of one of the changed surfaces over 0.1 eV lower in 11 of 46 repeated cases (by up to 1.33 eV). Those repeats were made without any deeper search. On halides, slabs with 1.5 to 2.1 times the atoms changed 12 cases' energies by 0.076 eV on average (2.1% of their mean size), and by at most 0.22. VASP, on the same structures and where it found the same total moments, changed 26 cases' energies by 0.035 eV on average (1.3% of their mean size), and by at most 0.18. A finer k-mesh changed 24 cases' energies by 0.007 eV on average (0.2% of their mean size), and by at most 0.08.", "With two or more ligands on the atom, one search alone can miss a far lower form. ", "Molecules and crystals passed our check of the changes between like cases, against measured or tabulated enthalpies, which include the vibrations that these energies lack. r²SCAN+rVV10's mean errors, with their shares of the enthalpies' mean size, were 0.17 eV (5%) for 19 sublimations of halides, 0.10 eV (9%) for 13 gaseous dimers and adducts, 0.31 eV (33%) for 9 gas reactions that each exchange two to four F for Cl (half of it from InF₃ alone) and 0.33 eV (35%) for 4 reactions that form gaseous acetylacetonates. In the first two groups its values mostly lie above the enthalpies. On r²SCAN+rVV10's structures the four shares were 4, 8, 50 and 52% in HSE06-D3(BJ); 11, 10, 39 and 46% in rev-vdW-DF2; 43, 42, 41 and 53% in RPBE; 4, 5, 35 and 24% in ωB97M-V.", "Energies are electronic ones, extrapolated to no smearing, with no zero-point, thermal or entropy terms and no spin–orbit coupling. They hold for this slab and coverage, and the slab's size wasn't varied for this case.", "These are differences between minima. No barrier was calculated, nor any decomposition of the ligands, and each gas is the one written molecule, though some would condense or form larger ones."], "doubts": ["Some of these results are doubtful; see the notes after them."], "values": [{"quantity": "energy to take up the last ligand from its acid", "definition": "[the surface with 2 tfac on its Zr atom and 2 H on its O atoms] + Htfac → [the surface with 3 tfac on its Zr atom and 3 H on its O atoms]", "eV": {"r²SCAN+rVV10": -0.65, "HSE06-D3(BJ)": -0.38, "rev-vdW-DF2": -0.37, "RPBE": 1.06, "ωB97M-V": -0.67}, "agreement": "The 4 methods with dispersion agree on the sign, and span 0.30 eV, or 46% of r²SCAN+rVV10's value. RPBE, without dispersion, has the opposite sign to r²SCAN+rVV10."}], "notes": ["In the search for the surface with 2 tfac on its Zr atom and 2 H on its O atoms, the learned potential met a form 0.45 eV below the given one, in which a ligand was no longer bonded to the reacting atom, and which DFT didn't calculate. That form was passed over, so the state may be metastable.", "With 2 tfac, 1 of the surface's own O has changed site. That state's energy includes this, on which the methods can differ much.", "In the search for the surface with 3 tfac on its Zr atom and 3 H on its O atoms, the learned potential met a form 2.11 eV below the given one, in which a ligand was no longer bonded to the reacting atom, and which DFT didn't calculate. That form was passed over, so the state may be metastable.", "With 3 tfac, 1 proton lies under the surface, and no way there was calculated. So that state's energy isn't that of binding on top."], "states": {"about": "All of these are r²SCAN+rVV10's, unless a key names another method. An atom's number is its place in the cell, and a bonded neighbour is any atom within about 1.3 times the sum of the covalent radii. A slab's gap and edges are those of the whole thin slab at its k-points, surface states and underside included, so they aren't the material's own. The dipole is the whole cell's, and is positive where its positive end is on top. Numbers differ from state to state. Positions are those of the reacting atom, its ligands and their bonded neighbours, or of the atoms around a vacancy, with the vacuum along +z.", "each": [{"state": "the starting surface", "formula": "Zr₃₆O₇₂", "bonded_neighbours_Å": {"Zr99": "O106 1.98, O75 2.00, O96 2.13, O78 2.26, O105 2.27, O102 2.28"}, "bonds_that_tie_it_to_the_surface_Å": {"Zr99": [1.98, 2.0, 2.13, 2.26, 2.27, 2.28]}, "bader_charges_e": {"Zr99": 2.65}, "gap_eV": {"r²SCAN+rVV10": 4.17, "HSE06-D3(BJ)": 5.26}, "band_edges_from_the_vacuum_eV": {"r²SCAN+rVV10": {"highest_filled": -6.88, "lowest_empty": -2.71}, "HSE06-D3(BJ)": {"highest_filled": -7.57, "lowest_empty": -2.31}}, "dipole_e_Å": 0.0, "positions_Å": "O75 -0.26 2.79 12.31; O78 -3.07 3.64 12.66; O96 0.11 5.24 13.88; Zr99 -1.19 3.55 13.91; O102 -2.42 1.66 14.27; O105 -2.34 5.45 14.36; O106 0.34 2.67 14.81"}, {"state": "the surface with 2 tfac on its Zr atom and 2 H on its O atoms", "formula": "Zr₃₆C₁₀H₁₀O₇₆F₆", "other_starts_relaxed_by_dft_lie_higher_by_eV": [0.16, 0.2, 1.05, 1.05, 1.49], "bonded_neighbours_Å": {"Zr99": "O106 2.06, O75 2.09, O78 2.11, O134 2.18, O102 2.22, O105 2.25, O118 2.37", "H123": "O108 0.99", "H124": "O96 0.96"}, "bonds_that_tie_it_to_the_surface_Å": {"Zr99": [2.06, 2.09, 2.11, 2.22, 2.25]}, "ligands'_bonds_to_metal_atoms_Å": ["tfac: O109–Zr88 2.20, O118–Zr82 2.26, O118–Zr99 2.37", "tfac: O125–Zr89 2.16, F128–Zr91 2.57, O134–Zr99 2.18"], "rise_from_its_starting_place_Å": 0.03, "bader_charges_e": {"Zr99": 2.71, "O109": -1.25, "O118": -1.3, "O125": -1.25, "O134": -1.26, "sum over the ligands": -1.52}, "gap_eV": {"r²SCAN+rVV10": 2.87, "HSE06-D3(BJ)": 3.91}, "dipole_e_Å": 0.53}, {"state": "the surface with 3 tfac on its Zr atom and 3 H on its O atoms", "formula": "Zr₃₆C₁₅H₁₅O₇₈F₉", "other_starts_relaxed_by_dft_lie_higher_by_eV": [0.23, 0.46, 0.57, 0.57, 0.7, 0.7, 0.76, 0.76], "bonded_neighbours_Å": {"Zr99": "O106 1.94, O96 2.00, O140 2.17, O121 2.22, O105 2.24, O149 2.36, O135 2.41", "H109": "O108 0.97", "H110": "O75 0.97", "H111": "O102 0.99"}, "bonds_that_tie_it_to_the_surface_Å": {"Zr99": [1.94, 2.0, 2.24]}, "ligands'_bonds_to_metal_atoms_Å": ["tfac: O112–Zr89 2.18, O121–Zr99 2.22", "tfac: O126–Zr88 2.36, O135–Zr88 2.33, O135–Zr99 2.41", "tfac: O140–Zr99 2.17, O149–Zr93 2.48, O149–Zr99 2.36"], "rise_from_its_starting_place_Å": 1.47, "bader_charges_e": {"Zr99": 2.66, "O112": -1.23, "O121": -1.25, "O126": -1.24, "O135": -1.28, "O140": -1.24, "O149": -1.28, "sum over the ligands": -2.34}, "gap_eV": {"r²SCAN+rVV10": 2.68, "HSE06-D3(BJ)": 3.68}, "band_edges_from_the_vacuum_eV": {"r²SCAN+rVV10": {"highest_filled": -6.2, "lowest_empty": -3.52}, "HSE06-D3(BJ)": {"highest_filled": -6.85, "lowest_empty": -3.16}}, "dipole_e_Å": 0.5, "positions_Å": "O75 -0.31 2.63 12.31; Zr88 2.08 5.80 13.61; Zr89 -4.26 2.05 13.55; Zr93 -1.12 7.11 13.64; O96 0.09 5.30 13.78; Zr99 -0.68 4.39 15.38; O102 -2.25 1.36 14.29; O105 -2.31 5.58 14.41; O106 0.07 2.67 14.86; O108 -5.25 6.29 14.95; H109 -5.57 5.49 15.39; H110 -1.14 2.96 12.69; H111 -1.48 1.86 14.65; O112 -4.54 1.67 15.68; C113 -4.99 2.17 16.74; C114 -6.01 1.27 17.46; F115 -6.53 1.84 18.56; F116 -7.07 0.98 16.66; F117 -5.45 0.12 17.82; C118 -4.67 3.39 17.30; C119 -3.53 4.14 16.93; C120 -3.38 5.50 17.54; O121 -2.64 3.69 16.16; H122 -5.26 3.75 18.13; H123 -4.34 5.92 17.82; H124 -2.89 6.17 16.83; H125 -2.76 5.42 18.44; O126 2.68 7.13 15.46; C127 3.17 6.83 16.58; C128 3.89 7.98 17.29; F129 4.12 7.74 18.59; F130 3.24 9.12 17.19; F131 5.11 8.13 16.69; C132 3.19 5.58 17.18; C133 2.43 4.52 16.66; C134 2.47 3.17 17.28; O135 1.69 4.70 15.63; H136 3.72 5.44 18.11; H137 2.98 2.51 16.56; H138 1.46 2.77 17.38; H139 2.99 3.16 18.23; O140 -0.38 4.36 17.53; C141 -0.14 5.21 18.44; C142 -0.04 4.59 19.84; F143 0.41 5.46 20.76; F144 0.78 3.53 19.84; F145 -1.26 4.17 20.23; C146 -0.06 6.58 18.32; C147 -0.31 7.27 17.11; C148 -0.35 8.75 17.13; O149 -0.53 6.66 16.01; H150 0.14 7.17 19.20; H151 -0.22 9.15 18.13; H152 0.41 9.15 16.45; H153 -1.30 9.08 16.70"}, {"state": "Htfac", "formula": "C₅H₅O₂F₃", "bonded_neighbours_Å": {"H1": "O11 1.02"}, "bader_charges_e": {"H1": 0.65, "O11": -1.19}}]}, "notes_on_the_results": {"doubts": ["In the surface with 3 tfac on its Zr atom and 3 H on its O atoms the ligands come within 2.5 Å of their periodic images, so its energy is that of a crowded layer."]}, "run_times": ["r²SCAN+rVV10 relaxation in our DFT code, with the learned potential PET-MAD choosing the steps, 17 runs (108 to 153 atoms): 32 to 308 s each on 16 vCPUs (AMD EPYC, AMD EPYC 9755, Intel Xeon).", "r²SCAN+rVV10 single point in our DFT code, with a search for lower electronic states, 17 runs (108 to 153 atoms): 66 to 861 s each on 16 vCPUs (AMD EPYC, AMD EPYC 9755, Intel Xeon).", "search for low forms with the learned potential PET-MAD and D3(BJ), 6 runs (111 to 153 atoms): 1,821 to 7,607 s each on 16 vCPUs (AMD EPYC, Intel Xeon).", "search for low forms with the learned potential PET-MAD and D3(BJ), 2 runs (108 to 111 atoms): 1,792 to 2,085 s each on 32 vCPUs (AMD EPYC, Intel Xeon).", "rev-vdW-DF2 single point in our DFT code, with a search for lower electronic states, 3 runs (108 to 153 atoms): 32 to 124 s each on 16 vCPUs (AMD EPYC, AMD EPYC 9755, Intel Xeon).", "RPBE single point in our DFT code, with a search for lower electronic states, 3 runs (108 to 153 atoms): 24 to 78 s each on 16 vCPUs (AMD EPYC, AMD EPYC 9755).", "HSE06-D3(BJ) single point in our DFT code, with a search for lower electronic states (108 atoms): 20 s on one H200.", "ωB97M-V single point in our DFT code, with a search for lower electronic states (108 atoms): 36 s on one H200.", "HSE06-D3(BJ) single point in our DFT code, with a search for lower electronic states, 2 runs (138 to 153 atoms): 21 to 24 s each on one H100.", "ωB97M-V single point in our DFT code, with a search for lower electronic states, 2 runs (138 to 153 atoms): 46 to 47 s each on one H100.", "search for a molecule's low forms with the learned potential OrbMol-v2 (15 atoms): 101 s on 8 vCPUs (AMD EPYC).", "r²SCAN+rVV10 relaxation of a molecule in our DFT code, with the learned potential OrbMol-v2 choosing the steps (15 atoms): 47 s on 16 vCPUs (AMD EPYC).", "r²SCAN+rVV10 single point of a molecule in our DFT code, with a search for lower electronic states (15 atoms): 43 s on 16 vCPUs (AMD EPYC).", "rev-vdW-DF2 single point of a molecule in our DFT code, with a search for lower electronic states (15 atoms): 20 s on 16 vCPUs (AMD EPYC).", "RPBE single point of a molecule in our DFT code, with a search for lower electronic states (15 atoms): 10 s on 16 vCPUs (AMD EPYC).", "HSE06-D3(BJ) single point of a molecule in our DFT code, with a search for lower electronic states (15 atoms): 19 s on one H200.", "ωB97M-V single point of a molecule in our DFT code, with a search for lower electronic states (15 atoms): 22 s on one H200."]}